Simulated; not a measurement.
{"formula": "Ba6Au3F", "space_group": "Cmc2_1", "property": "relaxed structure and formation energy", "method": {"name": "r²SCAN", "program": "dft", "known_error": "On alloys and other crystals with few anions or none in our tests, it missed measured formation enthalpies by 0.05 eV per atom and volumes by 1.5% on average. Its competing phases and elements may have used any of our builds. Put on one zero, their energies agreed within 0.13 meV per atom in nine of ten, but about one magnetic run in fifty ended in another state."}, "notes": ["A learned potential took the relaxation's first steps, and DFT finished it. No distortion of lower symmetry was looked for, except any that an order of spins or orbitals brings, so the crystal may be unstable against one.", "The values with spin–orbit coupling rest on a further run, with no atom moved. All the others leave it out.", "The hull is built from a list of measured and predicted phases of these elements, in the same method. Most of those were relaxed by a learned potential and then loosely by DFT, which in a few left the potential's cell as it was.", "In our tests the cohesive energies of 22 transition metals missed by 0.4 eV per atom on average, and a compound carries its elements' errors in proportion.", "The states at the Fermi level are averaged over about 0.1 eV.", "A label such as Ba1 counts that element's sites, in the structure's order.", "The formation energy is relative to bcc Ba, fcc Au and F₂ molecules.", "Our list of phases has no other structure of this formula, so none was compared."], "structure": {"cell": {"a": 12.788, "b": 16.067, "c": 7.732}, "sites": [["Ba", "4a", 0, 0.0452, 0], ["Ba", "4a", 0, 0.2206, 0.4473], ["Ba", "8b", 0.1609, 0.2728, 0.9417], ["Ba", "8b", 0.1671, 0.4739, 0.4457], ["Au", "4a", 0, 0.3933, 0.7256], ["Au", "8b", 0.1691, 0.1062, 0.664], ["F", "4a", 0, 0.2029, 0.0991]], "relaxed_in": "r²SCAN", "before_relaxation": {"source": "a calculated one from the Alexandria database", "space_group": "Cmc2_1", "cell": {"a": 13.001, "b": 16.194, "c": 7.802}, "sites": [["Ba", "4a", 0, 0.0466, 0], ["Ba", "4a", 0, 0.2229, 0.4513], ["Ba", "8b", 0.1619, 0.2738, 0.9423], ["Ba", "8b", 0.1679, 0.4702, 0.446], ["Au", "4a", 0, 0.3962, 0.7321], ["Au", "8b", 0.168, 0.1053, 0.6623], ["F", "4a", 0, 0.2052, 0.1023]]}}, "values": {"formation_energy_eV_per_atom": -1.096, "energy_above_hull_meV_per_atom": 33, "cohesive_energy_eV_per_atom": 3.43, "band_gap_eV": 0.0, "states_at_fermi_level_per_eV_per_atom": 0.95, "unenhanced_sommerfeld_coefficient_mJ_per_K2_per_mol_of_atoms": 2.25, "density_g_per_cm3": 6.0, "volume_Å3_per_atom": 39.72, "magnetic_order": "none", "formation_energy_with_spin_orbit_eV_per_atom": -1.098, "band_gap_with_spin_orbit_eV": 0.0, "states_at_fermi_level_with_spin_orbit_per_eV_per_atom": 0.86, "dimensions_of_bonding": 3, "is_polar": true, "nearest_neighbours_Å": {"Ba–F": 2.64, "Ba–Au": 3.28}, "neighbours": {"Ba1": "1 F at 2.65 Å and 4 Au (2 at 3.49 and 2 at 3.52 Å)", "Ba2": "1 F at 2.71 Å and 3 Au (2 at 3.30 and 1 at 3.51 Å)", "Ba3": "1 F at 2.64 Å, 3 Au (1 at 3.28, 1 at 3.39 and 1 at 3.43 Å) and 4 Ba at 4.07 to 4.34 Å", "Ba4": "4 Au at 3.28 to 3.47 Å and 3 Ba (2 at 3.96 and 1 at 4.07 Å)", "Au1": "7 Ba at 3.28 to 3.51 Å", "Au2": "7 Ba at 3.28 to 3.52 Å", "F": "4 Ba (2 at 2.64, 1 at 2.65 and 1 at 2.71 Å) [FBa₄ tetrahedron, angles 102 to 114°]"}, "lowest_mixture_of_other_formulas": [{"formula": "Ba2Au", "space_group": "Fd-3m", "share_of_atoms": 0.6, "formation_energy_eV_per_atom": -0.562, "structure_is_from": "Alexandria"}, {"formula": "Ba3Au2", "space_group": "R-3", "share_of_atoms": 0.25, "formation_energy_eV_per_atom": -0.657, "structure_is_from": "the Materials Project"}, {"formula": "BaF2", "space_group": "Fm-3m", "share_of_atoms": 0.15, "formation_energy_eV_per_atom": -4.183, "structure_is_from": "the Materials Project"}], "energy_above_that_mixture_meV_per_atom": 33}, "notes_on_the_results": {"notes": ["No lower state came from starting with parallel spins. The first, coarse run had moments, which died in the relaxation."]}, "run_times": {"relaxation_and_ground_state": ["The learned potential PET-MAD, first guess at the structure, which DFT may not use (20 atoms): 15 s on 4 vCPUs (AMD EPYC).", "r²SCAN single point, 2 runs (20 atoms): 1.7 min (48 k-points, light settings) and 5.3 min (16 k-points, spin-polarised) on 4 vCPUs (Intel Xeon).", "r²SCAN single point, 2 runs (20 atoms, 48 k-points, spin-polarised, light settings): 32 to 95 s each on 16 vCPUs.", "r²SCAN relaxation, 3 runs (20 atoms): from 66 s (120 k-points, 3 steps) to 6.4 min (54 k-points, spin-polarised, 5 steps) on 16 vCPUs (Intel Xeon), summing to 11 min.", "r²SCAN single point with band energies (20 atoms, 54 k-points, bands at 70 k-points): 99 s on 16 vCPUs (Intel Xeon).", "r²SCAN single point with density of states (20 atoms, 36 k-points, 288-point k-mesh for the density of states): 44 s on 16 vCPUs (Intel Xeon).", "r²SCAN+SOC single point with density of states (20 atoms, 36 k-points, 288-point k-mesh for the density of states): 99 s on 16 vCPUs (AMD EPYC).", "Together these used 5.1 vCPU-hours."]}}